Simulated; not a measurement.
{"formula": "MoMn3B4", "space_group": "Pm", "property": "magnetic ground state among collinear orders", "method": {"name": "r²SCAN", "program": "dft", "known_error": "On metals of V to Ni other than oxides and halides in our tests, it told rightly whether a magnet has a net moment or is an antiferromagnet in 82 of 96, made strong magnets' net moments 14% too large on average, and gave moments to 13 of 22 that have no magnetic order. Its competing phases and elements may have used any of our builds. Put on one zero, their energies agreed within 0.13 meV per atom in nine of ten, but about one magnetic run in fifty ended in another state."}, "notes": ["The moments are spins alone, and a site's is that within a sphere whose radius is about 0.4 of its atom's shortest bond.", "A label such as Mn1 counts that element's sites, in the structure's order.", "The polarisation is averaged over about 0.1 eV.", "Moments that are too large can reverse the polarisation's sign, as they do in iron.", "In our tests r²SCAN made most magnetic metals' net moments too large, a few by over half. A weak moment can be several times too large, and even a large one may not be real."], "caution": "Some of these results are doubtful; see the notes after them.", "structure": {"cell": {"a": 4.282, "b": 2.997, "c": 5.646, "beta": 90.41}, "sites": [["Mo", "1a", 0, 0, 0], ["Mn", "1a", 0.2506, 0, 0.4988], ["Mn", "1b", 0.4945, 0.5, 0.1519], ["Mn", "1b", 0.7502, 0.5, 0.6471], ["B", "1a", 0.4929, 0, 0.8508], ["B", "1a", 0.7573, 0, 0.3647], ["B", "1b", 0.2785, 0.5, 0.783], ["B", "1b", 0.9784, 0.5, 0.3025]], "relaxed_in": "r²SCAN", "starting_structure": "a calculated one, made by putting other elements into a structure from the Materials Project or the Crystallography Open Database and relaxing it with the learned potential PET-OMat"}, "values": {"magnetic_order": "ferromagnetic", "kind_of_order_is_decided_in_this_method": true, "net_moment_μB_per_formula_unit": 7.25, "magnetisation_T": 1.17, "site_moments_μB": {"Mo": -0.04, "Mn1": 2.49, "Mn2": 2.6, "Mn3": 2.39, "B1": -0.07, "B2": -0.1, "B3": -0.07, "B4": -0.07}, "spin_polarisation_at_fermi_level_percent": 11, "list_of_orders": [{"order": "parallel spins", "energy_meV_per_magnetic_atom": 0}, {"order": "spins opposed in none of the Mn1–Mn2 pairs at 2.68 Å, half of the Mn1–Mn3 pairs at 2.74 Å, none of the Mn2–Mn3 pairs at 3.00 Å and none at 3.06 Å", "energy_meV_per_magnetic_atom": 87}, {"order": "spins opposed in none of the Mn1–Mn2 pairs at 2.68 Å, none of the Mn1–Mn3 pairs at 2.74 Å, none of the Mn2–Mn3 pairs at 3.00 Å and all at 3.06 Å", "energy_meV_per_magnetic_atom": 89}, {"order": "spins opposed in all of the Mn1–Mn2 pairs at 2.68 Å, none of the Mn1–Mn3 pairs at 2.74 Å, all of the Mn2–Mn3 pairs at 3.00 Å and none at 3.06 Å", "energy_meV_per_magnetic_atom": 117}]}, "ground_state": {"method": "r²SCAN", "program": "dft", "energy_above_hull_meV_per_atom": 24}, "notes_on_the_results": {"notes": ["By their coarse meshes of k-points, the list's energies can be several meV off.", "This is the lowest state found from 30 collinear starts. The list's distances and energies, per Mn, are from rougher runs with fewer k-points, on the structure relaxed from parallel spins. With the two compared states relaxed and with the full k-points, the best other state lies 79 meV per Mn higher. The list leaves out further states, from +98 up."]}}